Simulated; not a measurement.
{"series": "AlN with n Sb on cation sites, in a cell of 48 formula units, stress-free", "what_changes": "the number n", "about": "These values are gathered from the members' own records, and the series may have further members that aren't given here. A pair of members is compared in the methods that have both. The methods disagree on it if two put it in opposite orders, each by more than any stated margin, and it's otherwise too close to tell if one is within that margin. Signs are counted likewise. A percentage is null where the mean size is within the margin. Agreement between methods doesn't show that they're right.", "quantities": [{"quantity": "the rock salt phase's energy over the wurtzite phase's, in meV per formula unit", "methods_and_checks": ["DFT, from structures that the learned potential PET-MAD proposed. Each semilocal functional has its own relaxations, and any other method is a single point on those of r²SCAN+rVV10. Rock salt's cations are always quasi-random. The nearest checks against measurements follow, for r²SCAN+rVV10. The dopant's share past which rock salt is lower than wurtzite, against where it first appears in films: 33% off on 4 values (mark 25%). This missed our marks. It's 49% against 35 to 40% in AlScN, 37% against 58% in ZnMgO, and 19% against 30% in AlCrN."], "members": [{"member": "n = 0 (Al48N48)", "r²SCAN+rVV10": 300.9, "r²SCAN": 342.2, "PBEsol": 208.7, "LDA": 194.0, "HSE06": 290.4, "RPA@r²SCAN": 313.4}, {"member": "n = 2 (Al46Sb2N48)", "r²SCAN+rVV10": 401.7, "r²SCAN": 442.4, "PBEsol": 293.2, "LDA": 285.4, "HSE06": 391.0}, {"member": "n = 4 (Al44Sb4N48)", "r²SCAN+rVV10": 445.2, "r²SCAN": 484.1, "PBEsol": 331.8, "LDA": 327.6, "HSE06": 434.3}, {"member": "n = 8 (Al40Sb8N48)", "note": "No value, as the rock salt phase distorted past our own limit of 0.40 Å rms."}, {"member": "n = 12 (Al36Sb12N48)", "note": "No value, as the rock salt phase distorted past our own limit of 0.40 Å rms."}, {"member": "n = 16 (Al32Sb16N48)", "note": "No value, as the rock salt phase distorted past our own limit of 0.40 Å rms."}], "agreement": {"margin": 2.0, "all methods": {"on_each_member's_sign": {"agree": 3, "disagree": 0}, "on_each_pair's_order": {"agree": 3, "disagree": 0}}, "r²SCAN against r²SCAN+rVV10": {"on_each_member's_sign": {"agree": 3, "disagree": 0}, "on_each_pair's_order": {"agree": 3, "disagree": 0}, "mean_difference": 40.3, "mean_absolute_difference_as_percent_of_the_mean_size": 10.5, "mean_absolute_difference_in_changes_between_members_as_percent_of_their_mean_size": 1.7}, "PBEsol against r²SCAN+rVV10": {"on_each_member's_sign": {"agree": 3, "disagree": 0}, "on_each_pair's_order": {"agree": 3, "disagree": 0}, "mean_difference": -105.0, "mean_absolute_difference_as_percent_of_the_mean_size": 27.4, "mean_absolute_difference_in_changes_between_members_as_percent_of_their_mean_size": 14.7}, "LDA against r²SCAN+rVV10": {"on_each_member's_sign": {"agree": 3, "disagree": 0}, "on_each_pair's_order": {"agree": 3, "disagree": 0}, "mean_difference": -114.0, "mean_absolute_difference_as_percent_of_the_mean_size": 29.7, "mean_absolute_difference_in_changes_between_members_as_percent_of_their_mean_size": 7.4}, "HSE06 against r²SCAN+rVV10": {"on_each_member's_sign": {"agree": 3, "disagree": 0}, "on_each_pair's_order": {"agree": 3, "disagree": 0}, "mean_difference": -10.7, "mean_absolute_difference_as_percent_of_the_mean_size": 2.8, "mean_absolute_difference_in_changes_between_members_as_percent_of_their_mean_size": 0.3}}}, {"quantity": "the wurtzite phase's gap, in eV", "methods_and_checks": ["DFT, from structures that the learned potential PET-MAD proposed. Each semilocal functional has its own relaxations, and any other method is a single point on those of r²SCAN+rVV10. The gap counts a defect's level. The nearest checks against measurements follow. The HSE06 gap, against AlScN, AlBN, AlYN and ZnMgO films: 12% off on 13 values (mark 10%); the changes are 39% off; 7 of 8 go the right way. This missed our marks."], "members": [{"member": "n = 0 (Al48N48)", "r²SCAN+rVV10": 4.89, "r²SCAN": 4.9, "PBEsol": 4.11, "LDA": 4.42, "HSE06": 5.63, "G₀W₀@r²SCAN": 6.42}, {"member": "n = 2 (Al46Sb2N48)", "r²SCAN+rVV10": 2.41, "r²SCAN": 2.44, "PBEsol": 1.98, "LDA": 2.01, "HSE06": 2.97}, {"member": "n = 4 (Al44Sb4N48)", "r²SCAN+rVV10": 1.44, "r²SCAN": 1.46, "PBEsol": 1.22, "LDA": 1.23, "HSE06": 1.88}, {"member": "n = 8 (Al40Sb8N48)", "r²SCAN+rVV10": 0.72, "r²SCAN": 0.72, "PBEsol": 0.52, "LDA": 0.53, "HSE06": 1.1}, {"member": "n = 12 (Al36Sb12N48)", "r²SCAN+rVV10": 1.08, "r²SCAN": 1.09, "PBEsol": 0.79, "LDA": 0.81, "HSE06": 1.51}, {"member": "n = 16 (Al32Sb16N48)", "r²SCAN+rVV10": 0.56, "r²SCAN": 0.56, "PBEsol": 0.37, "LDA": 0.38, "HSE06": 0.81}], "agreement": {"margin": 0.03, "all methods": {"on_each_member's_sign": {"agree": 6, "disagree": 0}, "on_each_pair's_order": {"agree": 15, "disagree": 0}}, "r²SCAN against r²SCAN+rVV10": {"on_each_member's_sign": {"agree": 6, "disagree": 0}, "on_each_pair's_order": {"agree": 15, "disagree": 0}, "mean_difference": 0.0117, "mean_absolute_difference_as_percent_of_the_mean_size": 0.6, "mean_absolute_difference_in_changes_between_members_as_percent_of_their_mean_size": 0.8}, "PBEsol against r²SCAN+rVV10": {"on_each_member's_sign": {"agree": 6, "disagree": 0}, "on_each_pair's_order": {"agree": 15, "disagree": 0}, "mean_difference": -0.352, "mean_absolute_difference_as_percent_of_the_mean_size": 19.0, "mean_absolute_difference_in_changes_between_members_as_percent_of_their_mean_size": 13.7}, "LDA against r²SCAN+rVV10": {"on_each_member's_sign": {"agree": 6, "disagree": 0}, "on_each_pair's_order": {"agree": 15, "disagree": 0}, "mean_difference": -0.287, "mean_absolute_difference_as_percent_of_the_mean_size": 15.5, "mean_absolute_difference_in_changes_between_members_as_percent_of_their_mean_size": 7.9}, "HSE06 against r²SCAN+rVV10": {"on_each_member's_sign": {"agree": 6, "disagree": 0}, "on_each_pair's_order": {"agree": 15, "disagree": 0}, "mean_difference": 0.467, "mean_absolute_difference_as_percent_of_the_mean_size": 25.2, "mean_absolute_difference_in_changes_between_members_as_percent_of_their_mean_size": 11.1}}}, {"quantity": "the barrier on the lowest free path found, in meV per formula unit", "methods_and_checks": ["DFT, from structures that the learned potential PET-MAD proposed. Each semilocal functional has its own relaxations, and any other method is a single point on those of r²SCAN+rVV10. A barrier is its top over the starting state, so it leaves out the larger climb from any lower structure on the way. On a free path the rows of atoms needn't reverse in step, so its barrier depends on the cell's size. The main method is r²SCAN+rVV10. The other methods have only the saddle that is highest in the main one. Barriers have no measured values. The nearest checks against measurements follow, for r²SCAN+rVV10. The steepest slope of a uniform reversal's energy against its polarisation, in stress-free cells, against alloy films' coercive fields: 4.0 times as large on 9 values (mark 50%). This missed our marks. In clamped AlScN it's 6 times. Films switch by nuclei and moving walls. That slope's relative changes, against those of coercive fields: the changes are 39% off; 12 of 14 go the right way. This met our marks."], "members": [{"member": "n = 0 (Al48N48)", "r²SCAN+rVV10": 95.0, "r²SCAN": 91.4, "PBEsol": 92.5, "LDA": 96.0, "HSE06": 92.0}, {"member": "n = 2 (Al46Sb2N48)", "note": "Its own record lists a doubt. r²SCAN+rVV10 found no saddle near the free path's top, which was only relaxed across PET-MAD's path, and wasn't relaxed in other functionals.", "HSE06": 85.0}, {"member": "n = 4 (Al44Sb4N48)", "note": "Its own record lists a doubt. r²SCAN+rVV10 found no saddle near the free path's top, which was only relaxed across PET-MAD's path, and wasn't relaxed in other functionals. The free path's top lies at 2.56 eV a cell in PET-MAD and 3.95 in r²SCAN+rVV10, where an atom has moved 0.56 Å from the path. So the search is a poor guide here, and it wasn't tested that this saddle still joins the two states.", "HSE06": 76.2}, {"member": "n = 8 (Al40Sb8N48)", "note": "Its own record lists a doubt. r²SCAN+rVV10 found no saddle near the free path's top, which was only relaxed across PET-MAD's path, and wasn't relaxed in other functionals. The free path's top lies at 1.30 eV a cell in PET-MAD and 2.06 in r²SCAN+rVV10, where an atom has moved 0.88 Å from the path. So the search is a poor guide here, and it wasn't tested that this saddle still joins the two states.", "HSE06": 39.9}, {"member": "n = 12 (Al36Sb12N48)", "note": "No value, for a reason that its own record gives."}, {"member": "n = 16 (Al32Sb16N48)", "note": "No value, for a reason that its own record gives."}]}, {"quantity": "the polarisation that reverses by the layered hexagonal structure, in μC/cm²", "methods_and_checks": ["DFT, from structures that the learned potential PET-MAD proposed. Each semilocal functional has its own relaxations, and any other method is a single point on those of r²SCAN+rVV10. The nearest checks against measurements follow, for r²SCAN+rVV10. The polarisation, against the remanent one of AlScN, AlBN, AlYN, AlGdN, GaScN and ZnMgO films: 7% off on 15 values (mark 10%); the changes are 37% off; 6 of 6 go the right way. This met our marks."], "members": [{"member": "n = 0 (Al48N48)", "r²SCAN+rVV10": 135.0, "r²SCAN": 134.7, "PBEsol": 133.8, "LDA": 136.0}, {"member": "n = 2 (Al46Sb2N48)", "r²SCAN+rVV10": 126.7, "PBEsol": 126.1}, {"member": "n = 4 (Al44Sb4N48)", "note": "No value, for a reason that its own record gives."}, {"member": "n = 8 (Al40Sb8N48)", "note": "No value, for a reason that its own record gives."}, {"member": "n = 12 (Al36Sb12N48)", "note": "No value, as the reversed state stayed reversed, but distorted past our own limit of 0.40 Å rms."}, {"member": "n = 16 (Al32Sb16N48)", "note": "No value, as the reversed state stayed reversed, but distorted past our own limit of 0.40 Å rms."}], "agreement": {"margin": 0.3, "all methods": {"on_each_member's_sign": {"agree": 2, "disagree": 0}, "on_each_pair's_order": {"agree": 1, "disagree": 0}}, "PBEsol against r²SCAN+rVV10": {"on_each_member's_sign": {"agree": 2, "disagree": 0}, "on_each_pair's_order": {"agree": 1, "disagree": 0}, "mean_difference": -0.9, "mean_absolute_difference_as_percent_of_the_mean_size": 0.7, "mean_absolute_difference_in_changes_between_members_as_percent_of_their_mean_size": 7.2}}}]}